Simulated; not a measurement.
{"formula": "Ba2PtGa7", "space_group": "P-4m2", "property": "optical response and colour of a metal", "method": {"name": "r²SCAN", "program": "dft", "known_error": "In our tests on 21 metals, its reflectance near 633 nm missed the measured one by 4 percentage points in the median, but by 19 to 28 in copper, TiN and AuAl₂, and in an earlier test by 38 in VN."}, "notes": ["The spectrum is that of independent particles, without local fields or spin–orbit coupling. The free electrons' damping isn't calculated, but taken as 0.1 eV. The transitions between bands are smeared by 0.1 eV, and their lifetimes, which would smooth peaks and dips, are left out.", "A reflectance is a flat surface's at normal incidence, and the colour is that of its mirror reflection in daylight. They and ε are means over polarisations. The film is free-standing and has that mean ε, and the sunlight is AM1.5G. The sphere is far smaller than the wavelength, and a value for a range is a mean over photon energy.", "The lowest plasmon is taken as the first energy at which ε₁ rises through zero with an ε₂ under 2, or under 5 if that zero is sharp. The strongest peak of energy loss can lie far higher. Over 8 eV ε₁ often grazes zero, so the plasmon can be many eV wide, and another zero could have counted. Its energy hasn't been tested against measurement."], "values": {"unscreened_plasma_energy_of_free_electrons_eV": 4.16, "least_unscreened_plasma_energy_over_polarisations_eV": 2.88, "polarisation_of_plasmon_and_onset": "across c", "lowest_plasmon_eV": 12.06, "interband_onset_eV": null, "reflectance_percent": {"450 nm": 56, "550 nm": 60, "633 nm": 61, "650 nm": 60}, "permittivity_at_633_nm": {"ε1": -5.5, "ε2": 24}, "interband_ε2": {"0.5 eV": 67, "0.75 eV": 49, "1 eV": 27, "1.25 eV": 21, "1.5 eV": 22, "2 eV": 23, "3 eV": 13, "5 eV": 7.0}, "plasmonic_quality_−ε1/ε2_at_633_nm": 0.23, "colour_CIELAB": {"L*": 82, "a*": 0, "b*": 3, "C*": 3}, "sunlight_absorbed_by_an_opaque_piece_percent": 38, "daylight_through_a_10_nm_film_percent": 21, "width_of_hyperbolic_range_eV": 0.0, "absorption_of_a_small_sphere_in_water_um2_per_um3": {"400 to 700 nm": 15, "700 to 1350 nm": 5.6}, "mean_interband_ε2_from_800_to_2500_nm": 34}, "structure": {"cell": {"a": 4.53, "c": 10.726}, "sites": [["Ba", "2g", 0, 0.5, 0.2473], ["Pt", "1a", 0, 0, 0], ["Ga", "1b", 0.5, 0.5, 0], ["Ga", "1c", 0.5, 0.5, 0.5], ["Ga", "1d", 0, 0, 0.5], ["Ga", "2g", 0, 0.5, 0.6312], ["Ga", "2g", 0, 0.5, 0.8824]], "relaxed_in": "r²SCAN", "starting_structure": "a calculated one from the Alexandria database"}, "ground_state": {"method": "r²SCAN", "program": "dft", "energy_above_hull_meV_per_atom": 43, "magnetic_order": "none"}, "notes_on_the_results": {"notes": ["The free electrons' plasma energy is 4.16 eV (4.7 across c and 2.9 along c). The plasmon is given for light polarised across c, where the crystal conducts best. That polarisation's ε₁ first rises through zero at 1.37 eV, but with an ε₂ of 18 that is too damped to count as a plasmon. The lowest zero that is sharp, or has little loss, is the plasmon at 12.06 eV.", "Up to 8 eV, the mean ε₂ of the transitions between bands has a local peak of 31 at 1.7 eV. For light polarised across c, the ε₂ of the transitions between bands is already over 1 at 0.3 eV, the lowest energy that is looked at, so no onset is given. A clear window, in which it stays under 1 just above the plasmon, is looked for only where the plasmon lies under 5 eV.", "At 633 nm, by axis, ε is −10 + 27i across c and 3.8 + 20i along c. Depending on the polarisation, it reflects 66% across c and 51% along c, a contrast of 15 points.", "Between 0.5 and 5 eV, a small sphere of it in water absorbs with its most prominent peak at 1.37 eV, where its cross-section for each volume is 7.6 μm² per μm³ and ε is 0.06 + 18i for the polarisation that absorbs most. By 5 eV that cross-section has risen further, to 79. The sphere's plasmon needs ε₁ near −3.5 and a small ε₂.", "From 1.67 eV to 2.29 eV, ε₁ is negative for one polarisation and positive for another, and that is the widest of several such stretches. But to count as hyperbolic it has to be larger in size than ε₂ in both, and no such range is 0.05 eV wide. Within that stretch it comes nearest at 1.84 eV, where ε is −8.6 + 30i across c and 4.5 + 17i along c."]}, "run_times": {"this_property": ["r²SCAN single point with independent-particle optics (10 atoms, 256 k-points, 128-point k-mesh for the optics, 144 bands, k·p interpolation between the k-points): 2.6 min on 4 vCPUs (Intel Xeon)."]}}